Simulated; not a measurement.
{"formula": "RbTlAgCl6", "space_group": "C2", "property": "effective masses", "method": {"name": "r²SCAN+rVV10 without spin–orbit coupling or phonons, as the bare bands' conductivity masses, averaged over each edge's carriers at 300 K", "program": "The DFT code and BoltzTraP2 26.3.1"}, "notes": ["A carrier's mass is the harmonic mean over directions.", "The distance to the next band is the least at one k-point, among the states within 0.1 eV of the edge.", "The masses are averaged over magnetic domains.", "The moments are held in their order, which a real crystal may have lost at 300 K. Another order, even of nearly the same energy, can halve or double a heavy mass.", "Values are capped at 50 mₑ. A heavier mass is only rough, and the interpolation's noise can make it far too light.", "The remaining notes are on the crystal's structure and ground state.", "Without a U, the gap in r²SCAN+rVV10 of a compound with moments on an open d shell can be several times too narrow.", "r²SCAN+rVV10 can choose the wrong magnetic order, or give one to a crystal that really has none."], "caution": "Some of these results are doubtful; see the notes after them.", "structure": {"cell": {"a": 7.091, "b": 11.096, "c": 7.06, "beta": 95.12}, "sites": [["Rb", "2a", 0, 0, 0], ["Tl", "2b", 0, 0.3389, 0.5], ["Ag", "2b", 0, 0.6866, 0.5], ["Cl", "4c", 0.1228, 0.5247, 0.7138], ["Cl", "4c", 0.1805, 0.2069, 0.7409], ["Cl", "4c", 0.1889, 0.8388, 0.6889]], "relaxed_in": "r²SCAN+rVV10", "starting_structure": "a calculated one from the Alexandria database"}, "values": {"electron_mass_mₑ": 14, "electron_masses_by_direction_mₑ": {"at 5° from [101]": 9.7, "along b": 11, "at 6° from [10−1]": 49}, "electron_density_of_states_mass_mₑ": 8.7, "effective_density_of_conduction_states_at_300_K_per_cm3": 6.4e+20, "distance_to_the_next_conduction_band_of_its_spin_eV": 1.29, "hole_mass_mₑ": 29, "hole_masses_by_direction_mₑ": {"along b": 18, "at 19° from [101]": 27, "at 19° from [10−1]": "over 50"}, "hole_density_of_states_mass_mₑ": 16, "effective_density_of_valence_states_at_300_K_per_cm3": 1.5e+21, "distance_to_the_next_valence_band_of_its_spin_eV": 0.31}, "ground_state": {"method": "r²SCAN+rVV10", "program": "dft", "energy_above_hull_meV_per_atom": 54, "magnetic_order": "antiferromagnetic", "kind_of_order_is_decided_in_this_method": false}, "notes_on_the_results": {"notes": ["Holes: 18.0 mₑ along b, 27.4 at 19° from [101] and 87 at 19° from [10−1], with a harmonic mean of 29.0. Their density-of-states mass, with all bands and valleys, is 15.6 mₑ. At the edge's own wavevector, the next band of its spin lies 0.36 eV lower. Among the states within 0.1 eV of the edge, that vertical distance falls to about 0.31 eV.", "The gap of these bands, 0.68 eV, is well under HSE06's, 1.66, so their edges may be other states than the real ones, or have other shapes.", "The magnetic cell is twice as large as the crystal's primitive cell. That folds the bands, so the next band can be the same one, brought from another wavevector.", "The remaining notes are on the crystal's structure and ground state.", "The magnetic order is undecided, since the lowest states are too close to rank with confidence.", "The gap depends on the order: in r²SCAN+rVV10 and on the same k-points, another state, with a net moment of 1.0 μB per formula unit, has a gap that is 0.09 eV narrower."], "on_the_method": {"known_error": "We have no test on magnets or on bands as narrow as its electrons' and holes', whose masses depend strongly on the functional, and whose real carriers often hop as small polarons."}}, "run_times": {"this_property": ["r²SCAN+rVV10 single point with band energies, 5 runs (18 atoms, 72 k-points, spin-polarised): from 64 s (bands at 2 k-points) to 3.7 min (bands at 320 k-points) on 16 vCPUs (Intel Xeon), summing to 11 min.", "BoltzTraP2, band interpolation and Boltzmann transport (18 atoms, 6 bands, 138 irreducible k-points): 2 s on 4 vCPUs (AMD EPYC).", "Together these used 2.9 vCPU-hours."]}}